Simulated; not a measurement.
{"formula": "(NH4)2ReF6", "space_group": "P-3m1", "property": "effective masses", "method": {"name": "r²SCAN+rVV10 without spin–orbit coupling or phonons, as the bare bands' conductivity masses, averaged over each edge's carriers at 300 K", "program": "The DFT code and BoltzTraP2 26.3.1"}, "notes": ["A carrier's mass is the harmonic mean over directions.", "The distance to the next band is the least at one k-point, among the states within 0.1 eV of the edge.", "The masses are averaged over magnetic domains.", "Spin–orbit coupling on its heavy atoms can change the masses markedly.", "The moments are held in their order, which a real crystal may have lost at 300 K. Another order, even of nearly the same energy, can halve or double a heavy mass.", "Values are capped at 50 mₑ. A heavier mass is only rough, and the interpolation's noise can make it far too light.", "The remaining notes are on the crystal's structure and ground state.", "Without a U, the gap in r²SCAN+rVV10 of a compound with moments on an open d shell can be several times too narrow.", "With spin–orbit coupling a gap in r²SCAN+rVV10 is usually too narrow, so it needn't be nearer the real one than the gap without.", "The magnetic orders were compared without spin–orbit coupling, which is strong on Re, and can change which is lowest.", "r²SCAN+rVV10 can choose the wrong magnetic order, or give one to a crystal that really has none."], "caution": "Some of these results are doubtful; see the notes after them.", "values": {"electron_mass_mₑ": 32, "electron_masses_by_direction_mₑ": {"in the ab plane": 22, "along c": "over 50"}, "electron_density_of_states_mass_mₑ": 24, "effective_density_of_conduction_states_at_300_K_per_cm3": 3e+21, "distance_to_the_next_conduction_band_of_its_spin_eV": 0.0, "hole_mass_mₑ": 30, "hole_masses_by_direction_mₑ": {"in the ab plane": 20, "along c": "over 50"}, "hole_density_of_states_mass_mₑ": 25, "effective_density_of_valence_states_at_300_K_per_cm3": 3.2e+21, "distance_to_the_next_valence_band_of_its_spin_eV": 0.0}, "structure": {"cell": {"a": 5.946, "c": 4.62}, "sites": [["N", "2d", "1/3", "2/3", 0.2961], ["H", "2d", "1/3", "2/3", 0.0746], ["H", "6i", 0.2403, 0.7597, 0.374], ["Re", "1a", 0, 0, 0], ["F", "6i", 0.1586, 0.8414, 0.7654]], "relaxed_in": "r²SCAN+rVV10", "starting_structure": "a calculated one from the Open Quantum Materials Database"}, "ground_state": {"method": "r²SCAN+rVV10", "program": "dft", "energy_above_hull_meV_per_atom": 0, "magnetic_order": "antiferromagnetic"}, "notes_on_the_results": {"notes": ["Electrons: 21.5 mₑ in the ab plane and 480 along c, with a harmonic mean of 31.5. Their density-of-states mass, with all bands and valleys, is 24.1 mₑ. At the edge's own wavevector, the next band of its spin lies 0.05 eV higher. Among the states within 0.1 eV of the edge, that vertical distance falls to zero.", "Holes: 20.1 mₑ in the ab plane and 760 along c, with a harmonic mean of 29.8. Their density-of-states mass, with all bands and valleys, is 25.2 mₑ. At the edge's own wavevector, the next band of its spin lies 0.07 eV lower. Among the states within 0.1 eV of the edge, that vertical distance falls to zero.", "The magnetic cell is twice as large as the crystal's primitive cell. That folds the bands, so the next band can be the same one, brought from another wavevector.", "A check of the slopes at some points suggests that the interpolation makes the electrons about 11% too heavy."], "on_the_method": {"known_error": "We have no test on magnets or on crystals of molecules or on bands as narrow as its electrons' and holes', whose masses depend strongly on the functional, and whose real carriers often hop as small polarons."}}, "run_times": {"this_property": ["r²SCAN+rVV10 single point with band energies, 4 runs (34 atoms, 192 k-points, spin-polarised): from 26 s (bands at 55 k-points) to 80 s (bands at 320 k-points) on 16 vCPUs (Intel Xeon), summing to 4.0 min.", "BoltzTraP2, band interpolation and Boltzmann transport (34 atoms, 12 bands, 196 irreducible k-points): 8 s on 4 vCPUs (Intel Xeon).", "Together these used 64 vCPU-minutes."]}}